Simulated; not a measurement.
{"formula": "SrSeS2", "space_group": "C2/c", "property": "lattice thermal conductivity", "of": {"temperature_K": 300}, "method": {"name": "harmonic phonons by finite displacements in r²SCAN+rVV10", "program": "Our DFT code for the forces and phonopy 4.13 for the interpolation, with our own scripts for the force constants and sums", "known_error": "In our tests of r²SCAN, 11 of 136 crystals with a measured structure had an imaginary mode, and in 7 crystals whose lowest mode was at 20i to 73i cm⁻¹, VASP's lay within 9 cm⁻¹ of it."}, "notes": ["Wavevectors q are in the reciprocal axes of the conventional cell."], "caution": "The crystal's structure or ground state is in some doubt; see the notes after the results.", "values": {"conductivity_W_per_m_K": null}, "structure": {"cell": {"a": 8.299, "b": 7.421, "c": 8.26, "beta": 120.19}, "sites": [["Sr", "4e", 0, 0.1182, 0.25], ["Se", "4e", 0, 0.6009, 0.25], ["S", "8f", 0.1445, 0.2078, 0.6567]], "relaxed_in": "r²SCAN+rVV10", "starting_structure": "a calculated one from the Alexandria database"}, "ground_state": {"method": "r²SCAN+rVV10", "program": "our DFT code", "energy_above_hull_meV_per_atom": 99, "magnetic_order": "none"}, "notes_on_the_results": {"notes": ["No conductivity was calculated, since the Boltzmann equation needs every phonon to be real.", "There are imaginary modes at 2 of the 6 wavevectors that were calculated. The lowest calculated mode is 35i cm⁻¹ at the zone-boundary point q = (1, 0, 0). It has 86% of its kinetic energy on Se. Se moves furthest. So the crystal would distort at 0 K, unless zero-point motion prevents it. Heat can make such a structure stable, which harmonic phonons can't show.", "The remaining notes are on the crystal's structure and ground state.", "Started from a learned potential's guess instead, DFT relaxes the crystal into another form, with space group C2/c and 27.64 Å³ per atom, which is 21 meV per atom lower, and which the energy above the hull doesn't count.", "At its size, the gap in r²SCAN+rVV10 is typically 20 to 40% too narrow, by our tests, and can be under half the real one."]}, "run_times": {"this_property": ["Our DFT code, r²SCAN+rVV10 single point (8 atoms, 128 k-points): 11 s on 4 vCPUs (AMD EPYC).", "Our DFT code, r²SCAN+rVV10 single point, 57 runs: from 7 s (8 atoms, 128 k-points) to 27 s (16 atoms, 64 k-points) on 16 vCPUs, summing to 10 min.", "Our DFT code, r²SCAN DFPT permittivity and Born charges with their ground state (8 atoms, 128 k-points, further k-points of its own for the field's response): 39 s on 16 vCPUs (AMD EPYC).", "phonopy, phonon spectrum and thermal properties from given force constants (8 atoms): 3 s on 4 vCPUs (Intel Xeon).", "phonopy, phonon density of states from given force constants (8 atoms): 2 s on 4 vCPUs (Intel Xeon).", "Together these used 3.0 vCPU-hours."]}}